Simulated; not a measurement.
{"formula": "Li2Si3O7", "space_group": "Pbcm", "property": "spin–orbit splittings at the band edges", "method": {"name": "r²SCAN with spin–orbit coupling", "program": "dft", "known_error": "In our tests on 11 semiconductors with no atom heavier than tellurium, r²SCAN's split-off energies were typically 5% under the measured ones (in Carrier and Wei, arXiv:cond-mat/0403409), while its gaps are usually too narrow, and its spin splittings have had only one test against measurement (Sakano et al., arXiv:1205.3005)."}, "notes": ["The bands, and so the gap, were made self-consistent with spin–orbit coupling, with no atom moved.", "The crystal has an inversion, which with time reversal keeps every level twofold, so no band's spins are split.", "Coordinates of k are in the reciprocal axes of the conventional cell.", "The remaining notes are on the crystal's structure and ground state.", "The gap in r²SCAN is typically 20 to 30% too narrow, by our tests."], "values": {"r²SCAN_gap_without_the_coupling_eV": 6.01, "r²SCAN_gap_with_the_coupling_eV": 6.01, "valence_top_at": "near k = (0.5, 0.33, 0)", "conduction_bottom_at": "Γ", "valence_spin_splitting_meV": 0, "valence_spin_splitting_coefficient_α_eV_Å": 0, "conduction_spin_splitting_meV": 0, "conduction_spin_splitting_coefficient_α_eV_Å": 0}, "structure": {"cell": {"a": 5.977, "b": 4.87, "c": 19.673}, "sites": [["Li", "8e", 0.1446, 0.0595, 0.0438], ["Si", "4d", 0.1514, 0.5824, 0.25], ["Si", "8e", 0.3536, 0.5546, 0.1039], ["O", "4d", 0.0758, 0.9011, 0.25], ["O", "8e", 0.1602, 0.0458, 0.5552], ["O", "8e", 0.2995, 0.5154, 0.1839], ["O", "8e", 0.4121, 0.6186, 0.5899]], "relaxed_in": "r²SCAN", "starting_structure": "a measured one from the Crystallography Open Database"}, "ground_state": {"method": "r²SCAN", "program": "dft", "energy_above_hull_meV_per_atom": 1, "magnetic_order": "none"}, "notes_on_the_results": {"notes": ["Without the coupling, neither edge is a threefold level that lies clear of the other bands, so no split-off energy is given."]}, "run_times": {"this_property": ["r²SCAN+SOC single point with band energies (48 atoms, 16 k-points, with a search for the band edges over many further k-points): 43 s on 16 vCPUs (AMD EPYC)."]}}